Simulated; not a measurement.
{"formula": "Na3GdI3Br3", "space_group": "R3", "property": "Mössbauer parameters", "of": {"nucleus": "155Gd"}, "method": {"name": "r²SCAN+rVV10", "program": "dft", "known_error": "In our tests its isomer shifts missed 17 measured ones by 0.02 mm/s on average, of a range of 0.7."}, "notes": ["The parameters are for atoms at rest. Velocities are for the γ ray of 86.5 keV. The coupling is eQVzz, for the ground level's tabulated quadrupole moment Q of +1270 mb (Stone, IAEA, INDC(NDS)-0833, 2021).", "The isomer shift is against a source in SmPd₃, from the density at the nucleus by a straight line that is fitted to the measured shifts of 17 sites. Thirteen of those sites are in closely related silicides, and none is in an oxide. In our tests on three metals, Vzz was 0.4 to 1.6 times the measured one.", "Spin–orbit coupling is left out, which can move the gradients at and beside Gd and I. In our tests it moved some heavy elements' by next to nothing, and Bi's in Bi₂Se₃ by over half.", "The gradients are those of the magnetic state, whose order, uneven filling of the orbitals or slight distortion can give a site a gradient or an asymmetry that the structure's symmetry forbids.", "The remaining notes are on the crystal's structure and ground state.", "The gap of a halide in r²SCAN+rVV10 is typically 25 to 35% too narrow, by our tests.", "With spin–orbit coupling a gap in r²SCAN+rVV10 is usually too narrow, so it needn't be nearer the real one than the gap without.", "r²SCAN+rVV10 can choose the wrong magnetic order, or give one to a crystal that really has none."], "caution": "The crystal's structure or ground state is in some doubt; see the notes after the results.", "structure": {"cell": {"a": 7.54, "c": 20.627}, "sites": [["Na", "3a", 0, 0, 0], ["Na", "3a", 0, 0, 0.1723], ["Na", "3a", 0, 0, 0.4781], ["Gd", "3a", 0, 0, 0.6801], ["I", "9b", 0.0179, 0.668, 0.2537], ["Br", "9b", 0, 0.3611, 0.419]], "relaxed_in": "r²SCAN+rVV10", "starting_structure": "a calculated one, made by putting other elements into a structure from the Materials Project or the Crystallography Open Database and relaxing it with the learned potential PET-OMat"}, "values": {"sites": {"Gd": {"isomer_shift_mm_per_s": 0.54, "quadrupole_coupling_mm_per_s": 0.18, "Vzz_1e21_V_per_m2": 0.4, "asymmetry": 0, "Vzz_axis": "along c"}}}, "ground_state": {"method": "r²SCAN+rVV10", "program": "dft", "energy_above_hull_meV_per_atom": 34, "magnetic_order": "ferromagnetic", "kind_of_order_is_decided_in_this_method": false}, "notes_on_the_results": {"notes": ["No hyperfine field is given, since in our tests at Eu and Gd its contact part was 3 to 8 times the whole measured field.", "The remaining notes are on the crystal's structure and ground state.", "The magnetic order is undecided, since the lowest states are too close to rank with confidence. The spins lie 7.5 Å or more apart and hardly couple, so they would be paramagnetic at all but the lowest temperatures."]}, "run_times": {"this_property": ["r²SCAN+rVV10 single point with electric field gradients (10 atoms, 128 k-points, spin-polarised): 63 s on 16 vCPUs (Intel Xeon)."]}}